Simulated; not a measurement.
{"formula": "Pd3PtS4", "space_group": "P4_2/m", "property": "band gap under pressure", "method": {"name": "r²SCAN, from cells of slightly less and more volume with the shape and atoms relaxed, at 0 K", "program": "dft", "known_error": "In our tests of r²SCAN on nine mostly stiff crystals without moments, the gap's dE/d ln V was on average 1.0 eV from the measured one and its dE/dP 7 meV per GPa, though a soft crystal's error per GPa can be many times that."}, "notes": ["The remaining notes are on the crystal's structure and ground state.", "The ground state's two gaps alone don't show whether spin–orbit coupling has inverted the bands.", "With spin–orbit coupling a gap in r²SCAN is usually too narrow, unless the bands are inverted, so it needn't be nearer the real one than the gap without."], "caution": "Some of these results are doubtful; see the notes after them.", "values": {"gap_slope_with_pressure_meV_per_GPa": 8.6, "gap_slope_with_log_volume_eV": -1.15, "least_direct_gap_slope_with_log_volume_eV": -1.15, "hydrostatic_bulk_modulus_GPa": 133}, "structure": {"cell": {"a": 6.455, "c": 6.647}, "sites": [["Pd", "2c", 0, 0.5, 0], ["Pd", "4j", 0.47, 0.2549, 0], ["Pt", "2e", 0, 0, 0.25], ["S", "8k", 0.1925, 0.3057, 0.2285]], "relaxed_in": "r²SCAN", "starting_structure": "a calculated one, made by putting other elements into a structure from the Materials Project or the Crystallography Open Database and relaxing it with the learned potential PET-OMat"}, "ground_state": {"method": "r²SCAN", "program": "dft", "energy_above_hull_meV_per_atom": 4, "band_gap_eV": 0.18, "band_gap_with_spin_orbit_eV": 0.07, "magnetic_order": "none"}, "notes_on_the_results": {"notes": ["With 1% less and more volume (steps of 0.01 in ln V), and the shape and atoms relaxed, the pressure changes by +1.36 and −1.29 GPa, which is a bulk modulus of 133 GPa. Each 1% of volume changes a by 0.34% and c by 0.32%.", "The r²SCAN gap changes by +12 meV when squeezed and by −11 meV when stretched, so dE/d ln V is −1.15 eV and dE/dP is 8.6 meV per GPa.", "The gap stays direct, so the least direct gap has nearly the same slope.", "Spin–orbit coupling more than halves the gap in r²SCAN, so these values, which leave it out, may be far off.", "The remaining notes are on the crystal's structure and ground state.", "In r²SCAN, a gap as narrow as this crystal's is often half the real one, or less."]}, "run_times": {"this_property": ["r²SCAN relaxation in a fixed cell, 5 runs (16 atoms, 128 k-points): from 11 s (1 step) to 20 s (4 steps) on 16 vCPUs (AMD EPYC), summing to 74 s.", "r²SCAN single point with band energies, 3 runs (16 atoms, 96 k-points, bands at 87 k-points): 13 to 17 s each on 16 vCPUs (AMD EPYC), summing to 47 s.", "Together these used 32 vCPU-minutes."]}}